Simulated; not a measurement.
{"formula": "HfNb2Mn3", "space_group": "P4/mmm", "property": "magnetic ground state among collinear orders", "method": {"name": "r²SCAN", "program": "dft", "known_error": "On metals of V to Ni other than oxides and halides in our tests, it told rightly whether a magnet has a net moment or is an antiferromagnet in 82 of 96, made strong magnets' net moments 14% too large on average, and gave moments to 13 of 22 that have no magnetic order. Its competing phases and elements may have used any of our builds. Put on one zero, their energies agreed within 0.13 meV per atom in nine of ten, but about one magnetic run in fifty ended in another state."}, "notes": ["The moments are spins alone, and a site's is that within a sphere whose radius is about 0.4 of its atom's shortest bond.", "A label such as Mn1 counts that element's sites, in the structure's order.", "The values with spin–orbit coupling rest on a further run, with no atom moved and the spins started along c. All the others leave it out.", "Moments that are too large can reverse the polarisation's sign, as they do in iron.", "In our tests r²SCAN made most magnetic metals' net moments too large, a few by over half. A weak moment can be several times too large, and even a large one may not be real."], "caution": "Some of these results are doubtful; see the notes after them.", "values": {"magnetic_order": "ferromagnetic", "kind_of_order_is_decided_in_this_method": false, "net_moment_μB_per_formula_unit": 0.34, "magnetisation_T": 0.045, "site_moments_μB": {"Hf": -0.06, "Nb": -0.12, "Mn1": 0.31, "Mn2": 0.24}, "spin_polarisation_at_fermi_level_percent": -57, "with_spin_orbit": {"sizes_of_spin_moments_μB": {"Mn": 0.31}, "net_spin_moment_μB_per_formula_unit": 0.38}, "without_it_on_the_same_k_points": {"sizes_of_spin_moments_μB": {"Mn": 0.29}, "net_spin_moment_μB_per_formula_unit": 0.36}, "list_of_orders": [{"order": "parallel spins", "energy_meV_per_magnetic_atom": -0.7}, {"order": "no moments", "energy_meV_per_magnetic_atom": 0}]}, "structure": {"cell": {"a": 3.074, "c": 9.261}, "sites": [["Hf", "1a", 0, 0, 0], ["Nb", "2g", 0, 0, 0.3344], ["Mn", "1d", 0.5, 0.5, 0.5], ["Mn", "2h", 0.5, 0.5, 0.1773]], "relaxed_in": "r²SCAN", "starting_structure": "a calculated one from the Alexandria database"}, "ground_state": {"method": "r²SCAN", "program": "dft", "energy_above_hull_meV_per_atom": 123}, "notes_on_the_results": {"notes": ["By their coarse meshes of k-points, the list's energies can be several meV off.", "The polarisation is averaged over about 0.1 eV, and is negative since it favours the minority spin.", "The magnetic order is undecided, since the lowest states are too close to rank with confidence. One of them has no moments, and the values are for another. DFT often gives a metal weak moments that the real one lacks, so this one's may not be real.", "This is the lowest state found from 19 collinear starts. The list's distances and energies, per Mn, are from rougher runs with fewer k-points, on the structure relaxed from parallel spins. With the full k-points, and relaxed only where that promised a gain, the best other state lies 1.6 meV per Mn higher."]}}